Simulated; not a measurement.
{"formula": "Mg2Al3B10", "space_group": "P6/mmm", "property": "optical response and colour of a metal", "method": {"name": "r²SCAN", "program": "dft", "known_error": "In our tests on 21 metals, its reflectance near 633 nm missed the measured one by 4 percentage points in the median, but by 19 to 28 in copper, TiN and AuAl₂, and in an earlier test by 38 in VN."}, "notes": ["The spectrum is that of independent particles, without local fields or spin–orbit coupling. The free electrons' damping isn't calculated, but taken as 0.1 eV. The transitions between bands are smeared by 0.1 eV, and their lifetimes, which would smooth peaks and dips, are left out.", "A reflectance is a flat surface's at normal incidence, and the colour is that of its mirror reflection in daylight. They and ε are means over polarisations. The film is free-standing and has that mean ε, and the sunlight is AM1.5G. The sphere is far smaller than the wavelength, and a value for a range is a mean over photon energy. The dip is the lowest clear local minimum from 390 to 750 nm, and its place is only rough.", "The lowest plasmon is taken as the first energy at which ε₁ rises through zero with an ε₂ under 2, or under 5 if that zero is sharp."], "structure": {"cell": {"a": 3.022, "c": 16.676}, "sites": [["Mg", "2e", 0, 0, 0.2006], ["Al", "1a", 0, 0, 0], ["Al", "2e", 0, 0, 0.4001], ["B", "2d", "1/3", "2/3", 0.5], ["B", "4h", "1/3", "2/3", 0.0942], ["B", "4h", "1/3", "2/3", 0.3084]], "relaxed_in": "r²SCAN", "starting_structure": "a calculated one, made by putting other elements into a structure from the Materials Project or the Crystallography Open Database and relaxing it with the learned potential PET-OMat"}, "values": {"unscreened_plasma_energy_of_free_electrons_eV": 6.16, "least_unscreened_plasma_energy_over_polarisations_eV": 4.59, "polarisation_of_plasmon_and_onset": "across c", "lowest_plasmon_eV": null, "interband_onset_eV": null, "reflectance_percent": {"450 nm": 48, "550 nm": 42, "633 nm": 40, "650 nm": 41}, "permittivity_at_633_nm": {"ε1": -1.6, "ε2": 6.9}, "dip_in_reflectance": {"wavelength_nm": 390, "reflectance_percent": 16}, "interband_ε2": {"0.5 eV": 6.0, "0.75 eV": 60, "1 eV": 20, "1.25 eV": 8.5, "1.5 eV": 5.2, "2 eV": 6.5, "3 eV": 3.4, "5 eV": 14}, "plasmonic_quality_−ε1/ε2_at_633_nm": 0.23, "colour_CIELAB": {"L*": 71, "a*": -2, "b*": -1, "C*": 3}, "sunlight_absorbed_by_an_opaque_piece_percent": 38, "daylight_through_a_10_nm_film_percent": 48, "width_of_hyperbolic_range_eV": 0.1, "absorption_of_a_small_sphere_in_water_um2_per_um3": {"400 to 700 nm": 31, "700 to 1350 nm": 9.7}, "mean_interband_ε2_from_800_to_2500_nm": 22}, "ground_state": {"method": "r²SCAN", "program": "dft", "energy_above_hull_meV_per_atom": 0, "magnetic_order": "none"}, "notes_on_the_results": {"notes": ["The free electrons' plasma energy is 6.16 eV (6.8 across c and 4.6 along c). The plasmon is given for light polarised across c, where the crystal conducts best. That polarisation's ε₁ first rises through zero at 1.88 eV, but with an ε₂ of 5.5 that is too damped to count as a plasmon. That polarisation has no plasmon up to 16 eV. By axis, the lowest plasmons are: none under 8 eV (a zero at 1.88 eV is too damped) across c and 2.91 eV (a zero at 0.46 eV is too damped) along c.", "Up to 8 eV, the mean ε₂ of the transitions between bands has local peaks of 59 at 0.8 eV, 9.8 at 2.4 eV and 14 at 6.7 eV. For light polarised across c, the ε₂ of the transitions between bands is already over 1 at 0.3 eV, the lowest energy that is looked at, so no onset is given.", "At 633 nm, by axis, ε is 1.2 + 5.9i across c and −7.1 + 8.9i along c. Depending on the polarisation, it reflects 30% across c and 62% along c, a contrast of 32 points.", "Between 0.5 and 5 eV, a small sphere of it in water absorbs with its most prominent peak at 2.72 eV, where its cross-section for each volume is 71 μm² per μm³ and ε is −3.1 + 1.8i for the polarisation that absorbs most. The sphere's plasmon needs ε₁ near −3.5 and a small ε₂.", "From 0.50 eV to 0.60 eV the crystal is hyperbolic: ε₁ is negative for one polarisation and positive for another, and in both larger in size than ε₂. The loss matters least at 0.55 eV, where ε is −137 + 30i across c and 67 + 46i along c. Its lower end is set by the positive ε₁, and just beyond it ε is 23 + 27i along c. Its upper end is set by the positive ε₁, and just beyond it ε is 92 + 95i along c."]}, "run_times": {"this_property": ["r²SCAN single point with independent-particle optics (15 atoms, 588 k-points, 47 empty bands): 9.7 min on 4 vCPUs (AMD EPYC)."]}}